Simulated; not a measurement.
{"formula": "CsKCuCl4", "space_group": "P2_1/m", "property": "relaxed structure and formation energy", "method": {"name": "r²SCAN+rVV10", "program": "dft"}, "notes": ["The hull is built from a list of measured and predicted phases of these elements, in the same method. Most of those were relaxed by a learned potential and then loosely by DFT, which in a few left the potential's cell as it was.", "In our tests the cohesive energies of 22 transition metals missed by 0.4 eV per atom on average, and a compound carries its elements' errors in proportion.", "A label such as Cl1 counts that element's sites, in the structure's order.", "The formation energy is relative to bcc Cs, bcc K, fcc Cu and Cl₂ molecules.", "Our list of phases has no other structure of this formula, so none was compared.", "Its gap is called direct or indirect in the zone of the magnetic cell, which is twice as large as the crystal's primitive cell and folds its bands.", "Without a U, the gap in r²SCAN+rVV10 of a compound with moments on an open d shell can be several times too narrow.", "r²SCAN+rVV10 can choose the wrong magnetic order, or give one to a crystal that really has none."], "caution": "Some of these results are doubtful; see the notes after them.", "values": {"formation_energy_eV_per_atom": -1.677, "energy_above_hull_meV_per_atom": 33, "cohesive_energy_eV_per_atom": 3.26, "band_gap_eV": 0.68, "gap_is_direct": false, "least_direct_gap_eV": 0.69, "density_g_per_cm3": 3.12, "volume_Å3_per_atom": 28.72, "magnetic_order": "antiferromagnetic", "kind_of_order_is_decided_in_this_method": false, "net_moment_μB_per_formula_unit": 0.0, "dimensions_of_bonding": 3, "is_polar": false, "nearest_neighbours_Å": {"Cu–Cl": 2.22, "K–Cl": 3.09, "Cs–Cl": 3.42}, "neighbours": {"Cs": "11 Cl at 3.42 to 3.84 Å and 1 Cu at 3.75 Å", "K": "9 Cl at 3.09 to 3.73 Å and 2 Cu at 3.38 and 3.40 Å", "Cu": "4 Cl (1 at 2.22, 2 at 2.23 and 1 at 2.25 Å) [CuCl₄ tetrahedron, angles 100 to 129°]", "Cl1": "1 Cu at 2.25 Å, 4 K (1 at 3.09, 1 at 3.10 and 2 at 3.73 Å) and 1 Cs at 3.42 Å", "Cl2": "1 Cu at 2.22 Å, 1 K at 3.25 Å and 4 Cs (1 at 3.62, 2 at 3.67 and 1 at 3.71 Å)", "Cl3": "1 Cu at 2.23 Å, 2 K at 3.17 and 3.42 Å and 3 Cs (1 at 3.64, 1 at 3.68 and 1 at 3.84 Å)"}, "lowest_mixture_of_other_formulas": [{"formula": "CsCuCl3", "space_group": "P6_122", "share_of_atoms": 0.714, "formation_energy_eV_per_atom": -1.479, "structure_is_from": "the Materials Project"}, {"formula": "KCl", "space_group": "Fm-3m", "share_of_atoms": 0.286, "formation_energy_eV_per_atom": -2.288, "structure_is_from": "the Materials Project"}], "energy_above_that_mixture_meV_per_atom": 33}, "structure": {"cell": {"a": 6.028, "b": 7.289, "c": 9.305, "beta": 100.42}, "sites": [["Cs", "2e", 0.2443, 0.25, 0.4081], ["K", "2e", 0.6719, 0.25, 0.9604], ["Cu", "2e", 0.1266, 0.25, 0.7905], ["Cl", "2e", 0.1935, 0.25, 0.0358], ["Cl", "2e", 0.799, 0.25, 0.6355], ["Cl", "4f", 0.2783, 0.518, 0.7467]], "relaxed_in": "r²SCAN+rVV10", "before_relaxation": {"source": "a calculated one from the Alexandria database", "space_group": "P2_1/m", "cell": {"a": 6.303, "b": 7.608, "c": 9.599, "beta": 102.48}, "sites": [["Cs", "2e", 0.2305, 0.25, 0.4108], ["K", "2e", 0.6755, 0.25, 0.965], ["Cu", "2e", 0.1178, 0.25, 0.7941], ["Cl", "2e", 0.2024, 0.25, 0.0356], ["Cl", "2e", 0.7921, 0.25, 0.641], ["Cl", "4f", 0.2556, 0.5125, 0.7508]]}}, "notes_on_the_results": {"notes": ["DFT reaches this structure both by itself and after a learned potential has taken the relaxation's first steps. No distortion of lower symmetry was looked for, except any that an order of spins or orbitals brings, so the crystal may be unstable against one.", "The lowest orders that were compared lie within 1 meV per magnetic atom of each other, so in this method the crystal would order only below about 10 K, if at all, unless other pairs of spins couple more strongly.", "The magnetic order is undecided, since the lowest states are too close to rank with confidence.", "The gap depends on the order: in r²SCAN+rVV10 and on the same k-points, another state, with a net moment of 1.0 μB per formula unit, has a gap that is 0.22 eV narrower."], "on_the_method": {"known_error": "On compounds with a large volume per atom in our tests, it missed measured formation enthalpies by 0.06 eV per atom and volumes by 1.7% on average. Its competing phases and elements may have used any of our builds. Put on one zero, their energies agreed within 0.13 meV per atom in nine of ten, but about one magnetic run in fifty ended in another state."}}, "run_times": {"relaxation_and_ground_state": ["The learned potential PET-MAD, first guess at the structure, which DFT may not use (14 atoms): 12 s on 4 vCPUs (AMD EPYC).", "r²SCAN+rVV10 single point, 3 runs (14 atoms): from 22 s (48 k-points, light settings) to 46 s (24 k-points, spin-polarised) on 4 vCPUs (Intel Xeon), summing to 1.9 min.", "r²SCAN+rVV10 single point, 18 runs (spin-polarised): from 10 s (14 atoms, 48 k-points, light settings) to 47 s (28 atoms, 48 k-points) on 16 vCPUs, summing to 5.8 min.", "r²SCAN+rVV10 relaxation, 2 runs (14 atoms, spin-polarised): 25 s (24 k-points, 6 steps) and 49 s (90 k-points, 7 steps) on 16 vCPUs (Intel Xeon).", "r²SCAN+rVV10 single point with band energies, 2 runs (28 atoms, 48 k-points, spin-polarised): 35 s (bands at 22 k-points) and 3.7 min (bands at 125 k-points) on 16 vCPUs.", "Together these used 3.1 vCPU-hours."]}}